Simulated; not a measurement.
{"property": "migration barrier of a dopant or an impurity", "host": "Sc2O3", "host_structure": "bixbyite", "guest": "Zn", "defect": "interstitial Zn", "charge": 0, "unpaired_electrons": 0, "choice_of_charge": "A rough first look in r²SCAN tried the charges +2 and 0. This one was taken as the lowest of those over part of the gap. It needn't be the stable one at a given Fermi level.", "definition": "The highest point of the lowest path that was found on which the guest can travel without end in at least one direction, counted from the defect's lowest form (a form is a relaxed local minimum), at a fixed charge and spin. As for diffusion in equilibrium, the path needn't pass through that form, though a guest that starts there has to get out of it first. The guest may take a host atom's site while that atom stays beside it (within 3.3 Å for the lowest form, unless the path has a lower one, and about 4.7 Å on the way, or 0.3 Å more in the larger cell). It leaves out the energy to form the defect, and any trapping at others.", "method": "Plane-wave PAW DFT in our DFT code, on the host's r²SCAN lattice, with the supercell fixed and all atoms free. Forms were relaxed from many starts and joined by climbing-image elastic bands, in r²SCAN at 420 eV, in 80 sites with one mean-value k-point. The search then went on from its low forms and hops in 320 sites with the Γ point. In all it took 117 relaxations and 66 bands in r²SCAN. r²SCAN's barrier is from single points on the deciding structures, at 520 eV with one mean-value k-point. HSE06's adds to each of those the change from r²SCAN to HSE06 in the 80-site cell, where both relaxed the forms and the bands. HSE06 had no search of its own. The barrier has no spin polarisation. Single points at 420 eV, with the searches' k-points, then tested the lowest form and the highest saddle against r²SCAN's triplet and, if that lay under 2.5 eV above, against a start with opposite spins. Warnings about magnetism can come from those. There is no zero-point, thermal, spin–orbit or added dispersion term.", "known_errors": "Against measured barriers of interstitials, r²SCAN missed 13 in covalent semiconductors, mostly silicon, by 0.11 eV on average (at worst 0.75 too low); 5 of H, Li and He in TiO₂, SnO₂ and In₂O₃ by 0.42 eV on average (at worst 1.15 too low); and 10 loosely measured ones, most in nitrides, by 0.43 eV on average (at worst 1.15 too low). HSE06 did about as well. None was of a halogen or in HfO₂, ZrO₂ or Al₂O₃, and a measured barrier can include trapping or be along a harder direction. The search can miss a lower form or path. A second one, with other random starts and twice the effort, moved 3 of 97 barriers by over 0.1 eV. VASP, on the same structures, came within 0.02 eV of 18 r²SCAN barriers of closed-shell defects in hosts with a gap, on average, and 0.11 at worst.", "migration_barrier_eV": {"r2SCAN": 0.8, "HSE06": 0.82}, "r2SCAN_barrier_is_for_travel": "in all three dimensions", "directions": {"about": "These are r²SCAN's as relaxed, and those by extent count from form A. Directions and planes are in the conventional cell, and stand for their equivalents, which together may span more dimensions than one path does. All but the lowest had a lighter search, and so are upper bounds.", "r2SCAN_barriers_by_extent_of_travel_eV": {"in all three dimensions": 0.8}}, "path": {"about": "Structures and energies here are r²SCAN's as relaxed, before the final single points, and energies count from form A. A letter stands for all of a form's copies by symmetry, and a hop may be taken either way. Up to five of the lowest forms are listed, with those on the path. Other atoms than those named may lie well off their sites.", "forms": {"A": {"r2SCAN_energy_eV": 0.0, "is": "Zn between the sites. Nearest to the guest are 3 O at 2.04 Å and 4 Sc at 2.48 Å."}, "B": {"r2SCAN_energy_eV": 0.16, "is": "Zn between the sites. Nearest to the guest are 3 O at 2.01 to 2.08 Å and 3 Sc at 2.40 to 2.47 Å."}, "C": {"r2SCAN_energy_eV": 0.26, "is": "Zn between the sites. Nearest to the guest are 3 O at 2.12 to 2.13 Å, 3 O at 2.42 to 2.43 Å and 3 Sc at 2.50 Å."}, "D": {"r2SCAN_energy_eV": 0.36, "is": "Zn between the sites, with a displaced O atom 2.4 Å from it. Nearest to the guest are 2 O at 1.97 to 2.12 Å, 1 O at 2.38 Å and 2 Sc at 2.41 to 2.45 Å."}, "E": {"r2SCAN_energy_eV": 0.54, "is": "Zn between the sites, with a displaced O atom 2.2 Å from it. Nearest to the guest are 3 O at 1.95 to 2.24 Å and 2 Sc at 2.41 to 2.42 Å."}}, "hops": [{"hop": 1, "between": ["A", "B"], "largest_moves": "Zn by 0.6 Å", "r2SCAN_energies_along_it_eV": [0.0, 0.03, 0.12, 0.16, 0.16]}, {"hop": 2, "between": ["B", "B"], "largest_moves": "Zn by 2.5 Å", "r2SCAN_energies_along_it_eV": [0.16, 0.19, 0.22, 0.38, 0.8, 0.37, 0.22, 0.19, 0.16], "is_the_highest": true}], "a_sequence_of_hops_that_repeats": [1, 2, 1], "at_the_highest_saddle": "Nearest to the guest are 2 O at 1.87 Å."}, "r2SCAN_as_relaxed_by_sites_in_the_supercell_eV": {"80": 0.87, "320": 0.8, "80, for the larger cell's form and saddle": 0.86}, "structures": {"about": "The cells are the host's r²SCAN ones. The atoms are those within 4.5 Å of the guest, in Å from it, as r²SCAN relaxed them. The saddle needn't lie beside the lowest form.", "space_group": "Ia-3 (206)", "conventional_cell_ang": [[9.835, 0.0, 0.0], [0.0, 9.835, 0.0], [0.0, 0.0, 9.835]], "supercell_ang": [[-9.835, 9.835, 9.835], [9.835, -9.835, 9.835], [9.835, 9.835, -9.835]], "lowest_form": ["Zn 0.00 0.00 0.00", "O -2.03 0.08 -0.18", "O 0.18 -2.03 -0.08", "O 0.08 0.18 2.03", "Sc 1.38 -1.00 -1.79", "Sc -1.43 -1.43 1.43", "Sc -1.00 1.80 -1.38", "Sc 1.80 1.38 1.00", "O -0.26 0.25 -2.64", "O 0.25 2.64 0.27", "O 2.64 -0.26 -0.25", "O -2.47 -2.59 0.15", "O -2.59 -0.15 2.47", "O -0.15 -2.47 2.59", "Sc -1.10 -3.20 -1.37", "Sc -3.20 1.37 1.10", "Sc 1.37 -1.10 3.20", "O 0.21 -2.47 -2.85", "O -2.47 2.85 -0.21", "O 2.85 0.21 2.47", "O 0.31 2.92 -2.52", "O 2.53 0.31 -2.92", "O 2.92 2.53 -0.31", "Sc -3.57 -1.12 -1.01", "Sc 1.02 -3.57 1.12", "Sc -1.12 1.02 3.57", "O -2.49 -2.04 -2.53", "O 2.54 -2.49 2.04", "O -2.04 2.54 2.49", "Sc -1.10 -1.10 -3.87", "Sc 3.87 -1.10 1.10", "Sc -1.10 3.87 1.10", "Sc 0.99 1.37 -3.87", "Sc 3.87 0.99 -1.37", "Sc 1.37 3.87 -0.98", "O -2.39 2.45 -2.92", "O 2.92 -2.39 -2.45", "O 2.45 2.92 2.39"], "highest_saddle": ["Zn 0.00 0.00 0.00", "O -1.15 1.09 0.99", "O -1.15 -1.09 -0.99", "O 1.46 -1.26 1.61", "O 1.46 1.26 -1.62", "Sc 2.52 0.00 0.00", "Sc 0.49 -2.57 0.00", "Sc 0.49 2.57 0.00", "Sc 0.47 0.35 2.56", "Sc 0.47 -0.34 -2.56", "Sc -2.70 0.00 0.00", "O 1.81 -1.59 -1.32", "O 1.81 1.59 1.32", "O -0.97 -3.38 1.28", "O -0.97 3.38 -1.29", "O -0.56 -1.15 3.54", "O -0.56 1.16 -3.54", "O -3.21 -1.54 1.30", "O -3.21 1.54 -1.31", "Sc -2.11 -2.48 -2.13", "Sc -2.11 2.48 2.12", "O -0.54 -3.74 -1.40", "O -0.54 3.75 1.39", "O -0.98 1.54 3.64", "O -0.98 -1.53 -3.64", "O -3.74 1.19 1.40", "O -3.74 -1.18 -1.40", "Sc -2.07 -2.44 2.80", "Sc -2.07 2.45 -2.81", "O 4.06 -1.08 0.95", "O 4.06 1.08 -0.95", "O 1.71 -3.90 0.96", "O 1.71 3.90 -0.96", "Sc 2.92 -2.49 2.16", "Sc 2.92 2.50 -2.17", "O 1.71 1.09 4.02", "O 1.71 -1.08 -4.02"]}, "warnings_in_any_run_including_those_set_aside": {"cutoff_below_recommended": "The cutoff of 420 eV is below the recommended 500 eV.", "barrier_in_doubt": "The path is highest at an end point, so it has no barrier, to the accuracy of force_tolerance.", "changed_orbitals": "An atom's p, d or f electrons moved to other orbitals or atoms between two SCF runs.", "neb_end_point": "The last end point is at least 0.332 eV higher than another geometry on the same side of the energy maximum, so the barrier from this end point is underestimated.", "lost_moment": "An atom or the cell lost its initial magnetic moment."}, "run_times": ["a first look at one charge, with several r²SCAN relaxations side by side, in our DFT code (81 atoms): 238 s on 16 vCPUs (AMD EPYC).", "a stretch of the search, which is many r²SCAN relaxations and elastic bands, in our DFT code, 5 runs (81 to 321 atoms): 966 to 7,271 s each on 16 vCPUs (AMD EPYC).", "r²SCAN single point, in our DFT code, 2 runs (81 atoms): 19 to 23 s each on 16 vCPUs (AMD EPYC).", "r²SCAN single point, at the higher cutoff and on the finer mesh, in our DFT code, 3 runs (321 atoms): 161 to 171 s each on 16 vCPUs (AMD EPYC).", "relaxations in r²SCAN and then in HSE06, in our DFT code, 2 runs (81 atoms): 74 to 93 s each on 16 vCPUs (AMD EPYC).", "elastic bands in r²SCAN and then in HSE06, with their ends' relaxations, in our DFT code (81 atoms): 480 s on 16 vCPUs (AMD EPYC).", "HSE06 single point, in our DFT code (81 atoms): 59 s on 16 vCPUs (AMD EPYC).", "r²SCAN single points that test a closed shell against spin-polarised states, in our DFT code (321 atoms): 602 s on 16 vCPUs (AMD EPYC).", "r²SCAN and HSE06 single points that test a closed shell against spin-polarised states, in our DFT code, 2 runs (81 atoms): 310 to 313 s each on 16 vCPUs (AMD EPYC)."]}